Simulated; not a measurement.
{"formula": "Cs3Re3S4I4", "space_group": "Fm-3m", "property": "lattice thermal conductivity", "of": {"temperature_K": 600}, "method": {"name": "the phonons' Boltzmann equation with three-phonon, four-phonon and isotope scattering, and wave-like tunnelling between branches, on forces from r²SCAN+rVV10", "program": "The DFT code, phono3py 4.13 and FourPhonon 1.3, with our own scripts for the force constants", "known_error": "In our tests near 300 K, some in PBEsol, crystals that were too anharmonic for this method or had imaginary modes came out at 0.3 to 4 times the measured value."}, "notes": ["An element's sites are numbered in the order in which the structure lists them.", "Wavevectors q are in the reciprocal axes of the conventional cell.", "The values leave out spin–orbit coupling.", "The remaining notes are on the crystal's structure and ground state.", "The gap in r²SCAN+rVV10 is typically 20 to 30% too narrow, by our tests.", "With spin–orbit coupling a gap in r²SCAN+rVV10 is usually too narrow, so it needn't be nearer the real one than the gap without."], "caution": "Some of these results are doubtful; see the notes after them.", "structure": {"cell": {"a": 15.795}, "sites": [["Cs", "24d", 0, 0.25, 0.25], ["Re", "24e", 0.1159, 0, 0], ["S", "32f", 0.1076, 0.1076, 0.1076], ["I", "8c", 0.25, 0.25, 0.25], ["I", "24e", 0.2928, 0, 0]], "relaxed_in": "r²SCAN+rVV10", "starting_structure": "a measured one from the Crystallography Open Database"}, "values": {"conductivity_W_per_m_K": null}, "ground_state": {"method": "r²SCAN+rVV10", "program": "dft", "energy_above_hull_meV_per_atom": 0, "magnetic_order": "none"}, "notes_on_the_results": {"notes": ["The conductivity isn't settled, since at 600 K the calculated widths of its phonons are on average 9.0% of their frequencies, and we trust this perturbation theory only up to 8%. Without four-phonon scattering, whose calculated rates are unsure once they are so high, the mean width would be 4.4%. The fitted force constants give no imaginary phonon.", "The solution itself came to 0.17 W/(m K), as a mean over directions. That and the figures below may be far off, and count as no values. In our tests, crystals that were too anharmonic mostly came out at 0.4 to 0.9 times their measured conductivities, but CuI at 4 times. The force constants were fitted to the forces in 28 randomly displaced supercells, with Born charges found by perturbation theory with r²SCAN.", "The heat capacity is 1.15 MJ/(m³ K). In displacements as large as classical thermal motion's, the cubic forces are 19% of the harmonic ones. The strongest bonds set that figure, which says little of a loosely held atom. Over all the modes, most of which carry little heat, the phonons' widths are on average 9.0% of their frequencies, and would be 4.4% without four-phonon scattering. Four-phonon collisions make 21% of the scattering of those that carry the heat.", "Half of the heat is carried by phonons below 15 cm⁻¹, and nine tenths below 46, in a spectrum that reaches 421 and whose widest gap runs from 308 to 391. Half is carried by free paths of over 5.9 nm, in modes that hold 0.58% of the heat capacity. Half is carried by phonons that are faster than 1.0 km/s, and half by those that live longer than 4.9 ps. These medians follow whichever modes still carry the heat, so more scattering can raise them.", "By frequency, in steps of 10 cm⁻¹ from zero, the shares of the heat are 22, 43, 18, 3, 7 and 4%, with 4% above 60. By branch, counted from the lowest at each wavevector, the first 6 carry 22, 21, 32, 4, 3 and 2%, and the other 78 together 17%.", "These are the 8 modes with the largest shares of the heat on this mesh of 125 wavevectors, each with its number of equivalent wavevectors, its frequency, speed and lifetime, and their joint share: branch 3 at q = (1/5, 1/5, 1/5), ×8, 14 cm⁻¹, 1.8 km/s, 9.0 ps, 18.9%; branch 1 at q = (1/5, 1/5, 1/5), ×8, 9 cm⁻¹, 1.1 km/s, 8.5 ps, 6.9%; branch 2 at q = (1/5, 1/5, 1/5), ×8, 9 cm⁻¹, 1.1 km/s, 8.5 ps, 6.9%; branch 1 at q = (2/5, 2/5, 0), ×12, 14 cm⁻¹, 1.1 km/s, 8.0 ps, 6.4%; branch 2 at q = (3/5, 1/5, 1/5), ×24, 16 cm⁻¹, 1.0 km/s, 4.1 ps, 5.7%; branch 3 at q = (2/5, 2/5, 0), ×12, 21 cm⁻¹, 1.2 km/s, 4.9 ps, 5.2%; branch 3 at q = (2/5, 0, 0), ×6, 17 cm⁻¹, 1.8 km/s, 3.2 ps, 4.8%; branch 2 at q = (2/5, 0, 0), ×6, 10 cm⁻¹, 1.1 km/s, 8.6 ps, 4.2%. The modes nearest Γ also stand for the longer waves that the mesh misses, so their shares, and those of the lowest frequencies, depend on the mesh. The four-phonon rates are sampled at random, so the lifetime and share of a mode that is scattered mostly that way can be far off.", "It would be 19% higher without four-phonon scattering, the same with one isotope of each element, and the same by relaxation times. Tunnelling between modes gives 54% of it, or 0.09 W/(m K), which is left out of the shares of the heat above. Our own correction for the longest sound waves, which phono3py's mesh samples poorly, gives 10% of the conductivity. In grains of 100 nm, whose walls scatter every phonon, it is 0.16 W/(m K), or 94% as much. That includes 0.09 W/(m K) of tunnelling, which was calculated again with the walls' scattering added to the modes' widths. Of the heat in those grains, tunnelling aside, half is carried below 16 cm⁻¹ and nine tenths below 46, and the lowest three branches carry 73%. Tunnelling isn't calculated again for the mean values without four-phonon scattering and with one isotope of each element, but is held at 0.09 W/(m K).", "By the fitted force constants, the lowest optical mode at Γ is 33 cm⁻¹, with 78% of its kinetic energy on Cs and 22% on I (22% on I2); and the lowest mode of the waves that double the cell, at X, is 17 cm⁻¹, with 45% of its kinetic energy on Cs and 43% on I (40% on I2). Under 40 cm⁻¹ the fit can be off by tens of cm⁻¹, and can hide a weak instability. A mode can be low because its atoms are heavy, so these shares needn't show which atom is held most loosely.", "At 600 K its phonons are strongly damped. Heat then also shifts their frequencies, which is left out, and can change the value by a third or more.", "A separate calculation of its harmonic spectrum, by frozen waves, found no imaginary mode at its own wavevectors.", "The remaining notes are on the crystal's structure and ground state.", "The ground state's band edges weren't searched for again with spin–orbit coupling, so its gap with that may be too wide."]}, "run_times": {"this_property": ["Drawing of randomly displaced supercells: 1 s on 4 vCPUs (AMD EPYC).", "r²SCAN+rVV10 single point, 32 runs: from 18 s (84 atoms, 2 k-points) to 58 s (112 atoms, 4 k-points) on 16 vCPUs (AMD EPYC), summing to 18 min.", "r²SCAN DFPT permittivity and Born charges with their ground state (28 atoms, 16 k-points, further k-points of its own for the field's response): 27 s on 16 vCPUs (AMD EPYC).", "phono3py and FourPhonon, phonon Boltzmann transport with three-phonon scattering and randomly sampled four-phonon processes, after a fit of force constants to given forces (28 atoms, 125 three-phonon q-points): 90 s on 16 vCPUs (AMD EPYC).", "Together these used 5.3 vCPU-hours."]}}